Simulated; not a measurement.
{"formula": "NbVPd6", "space_group": "P4/mmm", "property": "altermagnetism and spin splitting", "method": {"name": "r²SCAN", "program": "dft", "known_error": "Its classing of a given order agreed with a second analysis for all 137 antiferromagnets in our tests, so it is as sure as the calculated order and structure."}, "notes": ["In the calculated order, spins are opposed in half of the V–V pairs at 3.89 Å and in all at 5.57 Å. The real crystal's pattern can be another.", "The remaining notes are on the crystal's structure and ground state.", "r²SCAN can give a metal moments that are too large, or that the real one lacks, and can choose the wrong order."], "structure": {"cell": {"a": 5.572, "c": 3.886}, "sites": [["Nb", "1a", 0, 0, 0], ["V", "1c", 0.5, 0.5, 0], ["Pd", "2f", 0, 0.5, 0], ["Pd", "4k", 0.2475, 0.2475, 0.5]], "relaxed_in": "r²SCAN", "starting_structure": "a calculated one from the Alexandria database"}, "values": {"is_altermagnet": false, "largest_spin_moment_within_a_sphere_μB": 2.19}, "ground_state": {"method": "r²SCAN", "program": "dft", "energy_above_hull_meV_per_atom": 9, "magnetic_order": "antiferromagnetic"}, "notes_on_the_results": {"notes": ["It isn't an altermagnet, since a translation takes one spin's atoms to the other's, which makes the two spins' bands the same at every k-point. None of the orders that were searched is one."]}}